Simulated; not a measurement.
{"material": "amorphous SiO₂/largely crystalline HfO₂ with an oxide layer of 50% Gd and 50% Tm", "family": "dipole layers between amorphous silica and largely crystalline hafnia", "design": {"dopant": "Tm", "codopant": "Gd", "share": 50}, "added_cations_1e14_per_cm2": {"Gd": 3.63, "Tm": 3.63}, "method": "Learned potentials made this structure. NEP89 quenched the two films, and PET-MAD relaxed them, and then, with every mass set to 25 u, melted the middle of the stack at 5000 K, held it at 3200 K for 4.5 ps, cooled it to 1400 K in 9 ps and then to 100 K, and relaxed it. r²SCAN in VASP at 420 eV (PAW, Γ point, dipole correction) then relaxed it for up to 12 steps, towards 0.12 eV/Å. Atoms tagged 0 stayed where the potentials put them, and those tagged 2 moved as one body. A threshold shift is the vacuum step of a blank, which is the same stack with a layer of HfO₂, less this stack's. The learned potential is poor for open 4f shells, so it melted Y in place of Gd, and only the DFT relaxation tells the two apart. There Gd is trivalent, with its 4f electrons held in the core, so their levels are left out of the gap. The learned potential is poor for open 4f shells, so it melted Lu in place of Tm, and only the DFT relaxation tells the two apart. There Tm is trivalent, with its 4f electrons held in the core, so their levels are left out of the gap. Our DFT code has no PAW file of Eu, Gd or Yb with 4f in the core, so VASP calculated these cells. The undoped ones are our DFT code's.", "check_against_measurements": "This method missed its check: for six elements, differences between mean shifts were 0.32 V off, where 0.25 was allowed and predicting no change gives 0.44. That supports a large change's direction, and not its size. The other quantities are unchecked. Measured with Gd alone, in other stacks: about −0.35 V from a cap of unknown dose, though +0.11 V without the gate's silicon overlayer (Caraveo-Frescas et al., Applied Physics Letters, 2012). No measured shift was compared for Tm.", "limits": "There is no silicon channel, gate metal or fixed charge, and the layer was put at the interface by hand. The potentials have no explicit long-range electrostatics. PET-MAD's energies favour large dipoles more than r²SCAN's do, so it probably exaggerates differences between layers. The slab's free faces can set its gap. The melt's height is fixed by an assumed volume for each oxide, which the added thickness mostly repeats.", "note": "This is one small glass. Its step scatters from glass to glass by 0.6 to 1.2 V, depending on the layer, so only the mean of many is a prediction. A state's shares are of its weight inside VASP's PAW spheres, and another division would give other shares.", "caution": "Some of these results are doubtful; see the notes after them.", "zero_of_the_shifts": "The blank only adds HfO₂ to HfO₂, which should shift nothing, yet its vacuum step lies 0.26 ± 0.05 V from that of the stack with no layer, for an unknown cause. So the zero of these shifts is unsure by about that much, and those from the blank were mostly more negative than the measured ones.", "threshold_shift_of_all_cells_V": {"mean": -0.281, "standard_error": 0.082, "cells": 128, "mean_from_the_stack_with_no_layer": -0.016}, "r2SCAN": {"vacuum_step_hafnia_less_silica_eV": -0.857, "slab_gap_eV": 4.236, "highest_filled_state_shares": {"O": 0.94, "Si": 0.0, "Hf": 0.06, "Tm": 0.0, "Gd": 0.0}, "lowest_empty_state_shares": {"O": 0.23, "Si": 0.01, "Hf": 0.64, "Tm": 0.07, "Gd": 0.05}, "threshold_shift_V": -0.788, "largest_force_left_eV_per_angstrom": 0.858, "dopants": {"Gd": {"effective_coordination_number": 5.57, "oxygen_bond_angstrom": 2.323, "share_of_its_oxygens_on_Si": 0.48, "share_of_its_oxygens_on_Hf": 0.43}, "Tm": {"effective_coordination_number": 5.44, "oxygen_bond_angstrom": 2.222, "share_of_its_oxygens_on_Si": 0.32, "share_of_its_oxygens_on_Hf": 0.58}}, "Si_O_Si_bridges": 42, "oxygens_on_one_Si": 12, "O_O_bonds": 0}, "structure_from_the_learned_potentials": {"cell_angstrom": [10.5, 10.5, 29.0], "elements": "O O O O O O Si Si Si O O O Si O Si Si Si Si O O O O O Si O O O Si O O Si O O O Si O O O Si O O Si O O O O O Si Si O Si O O O O O Si O O Si O Si O Si Si Si O O Si O O O O Hf Hf O Hf Hf O O Hf O O O Hf O O O O O O O Hf O Hf O O O O O Hf Hf O O O Hf Hf Hf O Hf O Hf O O O Hf O Hf O O O O O Hf O O O O O Hf O O Hf O Hf O O O Hf O O Hf Hf O O O O O O O O Tm Tm O Gd O Tm Tm Gd Gd O O Gd O", "tags": "11001100000011010001100001110101101101101100000100001011100001010101011112222112122221212122212121222122211211112112121221211112221211111111221211111111111111111111", "positions_angstrom": [[0.167, 5.135, 12.618], [2.968, 4.498, 9.993], [2.245, 6.961, 5.915], [9.739, 0.756, 5.129], [4.192, 1.254, 12.532], [7.622, 10.338, 9.548], [4.377, 3.445, 6.697], [8.325, 4.834, 6.477], [2.793, 5.748, 6.844], [3.972, 4.904, 6.064], [1.731, 2.239, 8.767], [9.006, 8.667, 5.456], [4.69, 10.278, 12.112], [3.493, 9.167, 12.211], [6.05, 4.673, 8.705], [8.41, 0.575, 10.755], [5.438, 9.182, 6.533], [8.047, 7.608, 6.254], [8.058, 1.578, 6.9], [1.776, 2.444, 11.335], [3.288, 6.952, 10.823], [2.16, 9.079, 7.666], [0.265, 2.458, 6.705], [9.608, 6.411, 8.488], [4.755, 3.789, 8.257], [6.999, 3.77, 9.653], [2.61, 6.928, 13.509], [0.077, 9.362, 11.343], [3.973, 8.956, 5.858], [8.667, 4.059, 11.596], [6.451, 1.424, 6.777], [8.988, 9.812, 11.64], [10.441, 2.182, 13.183], [10.213, 9.863, 7.336], [9.966, 4.991, 11.143], [0.396, 4.167, 10.096], [1.187, 9.284, 5.258], [5.36, 5.84, 9.584], [0.418, 1.655, 11.76], [9.506, 5.06, 7.59], [9.424, 6.149, 10.098], [9.691, 4.748, 16.676], [5.422, 9.258, 8.176], [1.712, 4.614, 7.315], [3.032, 2.526, 6.583], [6.487, 8.022, 6.127], [5.645, 2.652, 6.065], [3.708, 5.94, 9.655], [9.346, 2.083, 6.039], [3.34, 6.514, 8.156], [2.411, 8.58, 6.13], [6.914, 4.845, 7.324], [1.762, 1.999, 15.238], [8.411, 7.38, 7.862], [0.438, 9.471, 9.779], [9.775, 1.489, 10.583], [1.804, 3.369, 10.012], [0.404, 7.352, 8.259], [8.251, 6.157, 5.54], [1.647, 2.975, 7.338], [6.047, 0.08, 5.974], [3.556, 7.529, 12.335], [5.942, 1.275, 8.31], [7.276, 3.329, 11.161], [10.173, 9.781, 5.715], [6.016, 10.397, 9.18], [8.738, 3.546, 5.555], [7.363, 1.695, 11.359], [0.667, 8.96, 8.28], [6.224, 3.824, 12.269], [0.493, 8.046, 12.05], [0.934, 0.108, 12.043], [5.196, 10.308, 10.553], [2.142, 4.358, 22.339], [9.139, 4.352, 22.345], [0.39, 0.217, 22.047], [0.396, 6.942, 23.44], [7.522, 8.017, 19.717], [5.611, 7.998, 15.461], [7.394, 5.467, 22.06], [5.105, 9.924, 15.791], [7.394, 0.218, 22.054], [5.645, 5.798, 23.871], [0.375, 2.939, 21.856], [3.892, 1.689, 23.44], [3.459, 3.66, 17.944], [2.14, 0.549, 23.857], [6.594, 6.384, 18.881], [5.639, 2.986, 23.825], [2.0, 9.435, 20.091], [2.151, 8.242, 23.803], [3.91, 8.191, 21.852], [0.387, 1.69, 23.439], [0.084, 8.986, 18.0], [3.9, 6.944, 23.44], [10.427, 9.194, 14.94], [9.146, 8.239, 23.817], [9.258, 6.994, 19.796], [2.146, 5.802, 23.863], [2.134, 2.988, 23.806], [5.646, 9.604, 22.336], [0.532, 7.85, 19.681], [9.142, 0.544, 23.865], [3.895, 0.218, 22.045], [5.65, 8.24, 23.815], [6.724, 6.792, 16.74], [10.176, 0.19, 18.917], [5.645, 4.353, 22.348], [2.252, 4.153, 20.216], [3.995, 3.07, 19.786], [6.522, 5.57, 15.089], [5.534, 2.342, 13.58], [5.637, 0.544, 23.863], [9.097, 0.663, 17.408], [4.101, 1.204, 19.382], [7.39, 1.69, 23.447], [1.848, 6.707, 18.841], [9.141, 9.603, 22.338], [9.411, 3.354, 15.851], [9.149, 5.796, 23.869], [3.9, 2.939, 21.859], [8.473, 6.678, 13.03], [3.898, 5.466, 22.055], [8.932, 9.264, 16.345], [2.387, 4.802, 15.705], [5.606, 4.135, 20.182], [7.361, 10.264, 15.617], [9.133, 2.987, 23.823], [7.388, 2.937, 21.862], [2.144, 9.608, 22.332], [8.347, 5.347, 17.362], [0.392, 5.464, 22.054], [3.988, 9.772, 19.463], [0.788, 1.803, 19.115], [7.342, 4.465, 19.128], [9.087, 9.632, 20.194], [7.576, 8.517, 17.793], [4.415, 9.546, 17.609], [0.435, 3.595, 19.634], [0.374, 4.524, 17.81], [0.39, 8.189, 21.854], [7.398, 6.944, 23.446], [2.748, 5.48, 17.54], [7.4, 8.188, 21.857], [5.064, 7.075, 12.825], [5.279, 1.524, 15.603], [8.255, 7.579, 15.528], [10.228, 5.57, 15.368], [9.073, 4.105, 20.128], [4.461, 6.179, 16.956], [5.768, 9.254, 20.188], [0.753, 3.713, 14.435], [10.407, 7.146, 13.815], [3.364, 9.967, 15.015], [1.529, 0.055, 14.268], [4.334, 3.691, 14.319], [7.627, 1.901, 16.257], [3.513, 2.714, 16.011], [8.053, 4.682, 13.875], [4.296, 5.916, 14.671], [5.887, 9.968, 13.177], [7.372, 2.612, 14.295], [6.92, 8.03, 13.634], [6.947, 3.038, 17.93]]}, "structure_after_r2SCAN": {"cell_angstrom": [10.5, 10.5, 29.0], "elements": "O O O O O O Si Si Si O O O Si O Si Si Si Si O O O O O Si O O O Si O O Si O O O Si O O O Si O O Si O O O O O Si Si O Si O O O O O Si O O Si O Si O Si Si Si O O Si O O O O Hf Hf O Hf Hf O O Hf O O O Hf O O O O O O O Hf O Hf O O O O O Hf Hf O O O Hf Hf Hf O Hf O Hf O O O Hf O Hf O O O O O Hf O O O O O Hf O O Hf O Hf O O O Hf O O Hf Hf O O O O O O O O Tm Tm O Gd O Tm Tm Gd Gd O O Gd O", "tags": "11001100000011010001100001110101101101101100000100001011100001010101011112222112122221212122212121222122211211112112121221211112221211111111221211111111111111111111", "positions_angstrom": [[0.517, 5.011, 12.451], [2.99, 4.51, 10.003], [2.245, 6.961, 5.915], [9.739, 0.756, 5.129], [4.318, 1.059, 12.678], [7.637, 10.304, 9.55], [4.377, 3.445, 6.697], [8.325, 4.834, 6.477], [2.793, 5.748, 6.844], [3.972, 4.904, 6.064], [1.731, 2.239, 8.767], [9.006, 8.667, 5.456], [4.893, 10.165, 12.133], [3.714, 9.036, 12.4], [6.05, 4.673, 8.705], [8.45, 0.523, 10.752], [5.438, 9.182, 6.533], [8.047, 7.608, 6.254], [8.058, 1.578, 6.9], [1.791, 2.486, 11.338], [3.394, 6.974, 10.814], [2.16, 9.079, 7.666], [0.265, 2.458, 6.705], [9.608, 6.411, 8.488], [4.755, 3.789, 8.257], [6.98, 3.764, 9.666], [2.907, 6.736, 13.504], [0.165, 9.383, 11.35], [3.973, 8.956, 5.858], [8.78, 3.983, 11.5], [6.451, 1.424, 6.777], [9.036, 9.74, 11.633], [10.394, 2.396, 13.085], [10.213, 9.863, 7.336], [10.015, 5.049, 11.135], [0.397, 4.212, 9.999], [1.187, 9.284, 5.258], [5.384, 5.856, 9.562], [0.412, 1.702, 11.769], [9.506, 5.06, 7.59], [9.421, 6.18, 10.083], [10.297, 4.409, 16.53], [5.422, 9.258, 8.176], [1.712, 4.614, 7.315], [3.032, 2.526, 6.583], [6.487, 8.022, 6.127], [5.645, 2.652, 6.065], [3.734, 5.938, 9.64], [9.346, 2.083, 6.039], [3.34, 6.514, 8.156], [2.411, 8.58, 6.13], [6.914, 4.845, 7.324], [2.18, 1.698, 14.802], [8.411, 7.38, 7.862], [0.466, 9.496, 9.773], [9.796, 1.443, 10.57], [1.793, 3.402, 9.996], [0.404, 7.352, 8.259], [8.251, 6.157, 5.54], [1.647, 2.975, 7.338], [6.047, 0.08, 5.974], [3.829, 7.362, 12.337], [5.942, 1.275, 8.31], [7.34, 3.319, 11.154], [10.173, 9.781, 5.715], [6.036, 10.387, 9.168], [8.738, 3.546, 5.555], [7.387, 1.648, 11.355], [0.667, 8.96, 8.28], [6.324, 3.694, 12.334], [0.716, 8.1, 12.035], [0.949, 0.168, 12.06], [5.221, 10.245, 10.545], [2.892, 3.936, 22.067], [9.889, 3.929, 22.073], [1.14, -0.206, 21.775], [1.145, 6.519, 23.168], [8.216, 7.661, 19.464], [6.184, 7.699, 15.215], [8.143, 5.044, 21.788], [5.781, 9.602, 15.677], [8.143, -0.205, 21.782], [6.394, 5.375, 23.599], [1.124, 2.516, 21.584], [4.641, 1.266, 23.168], [4.066, 3.225, 17.676], [2.89, 0.126, 23.585], [7.224, 6.07, 18.696], [6.388, 2.564, 23.552], [2.769, 9.003, 19.866], [2.9, 7.819, 23.531], [4.659, 7.768, 21.58], [1.136, 1.267, 23.167], [0.764, 8.674, 17.752], [4.65, 6.521, 23.167], [11.015, 8.899, 14.8], [9.896, 7.816, 23.545], [9.945, 6.637, 19.518], [2.896, 5.379, 23.591], [2.883, 2.566, 23.534], [6.395, 9.181, 22.063], [1.211, 7.508, 19.413], [9.892, 0.121, 23.593], [4.644, -0.205, 21.773], [6.4, 7.817, 23.543], [7.274, 6.463, 16.533], [10.788, -0.16, 18.644], [6.394, 3.93, 22.076], [3.0, 3.734, 19.961], [4.745, 2.696, 19.501], [7.095, 5.202, 14.982], [6.009, 1.99, 13.52], [6.386, 0.121, 23.591], [9.616, 0.272, 17.206], [4.761, 0.822, 19.073], [8.139, 1.267, 23.175], [2.459, 6.305, 18.592], [9.891, 9.18, 22.066], [9.917, 3.038, 15.739], [9.898, 5.374, 23.597], [4.649, 2.516, 21.587], [8.919, 6.352, 12.709], [4.647, 5.043, 21.783], [9.492, 8.926, 16.115], [2.903, 4.635, 15.517], [6.328, 3.772, 19.943], [7.941, 9.896, 15.326], [9.882, 2.564, 23.551], [8.137, 2.514, 21.59], [2.893, 9.185, 22.06], [8.989, 5.102, 17.205], [1.141, 5.042, 21.782], [4.729, 9.393, 19.285], [1.427, 1.423, 18.825], [8.077, 4.188, 18.96], [9.81, 9.239, 19.95], [8.225, 8.142, 17.534], [5.277, 9.068, 17.484], [1.164, 3.211, 19.404], [1.013, 4.141, 17.608], [1.139, 7.766, 21.582], [8.147, 6.521, 23.174], [3.412, 5.097, 17.324], [8.149, 7.765, 21.585], [5.383, 6.954, 12.655], [5.984, 1.18, 15.577], [8.846, 7.268, 15.2], [10.764, 5.238, 15.194], [9.82, 3.727, 19.908], [5.128, 5.811, 16.743], [6.527, 8.928, 19.968], [1.398, 3.542, 14.167], [10.862, 6.904, 13.724], [3.902, 10.196, 15.377], [2.184, -0.381, 14.029], [4.774, 3.199, 14.407], [8.204, 1.588, 16.094], [3.958, 1.957, 15.925], [8.735, 4.308, 13.846], [4.893, 5.451, 14.464], [6.183, 9.888, 13.095], [7.834, 2.317, 14.128], [7.452, 7.832, 13.34], [7.674, 2.769, 17.782]]}, "notes_on_the_results": {"known_limit": "Where our DFT code holds a lanthanide's 4f shell in the core, it uses pslibrary's PAW files with an added f projector. That projector was set by agreement with VASP, so a repeat in VASP isn't wholly independent. "}, "run_times": ["melt and quench of 2 cells with the learned potential PET-MAD, 64 runs (164 atoms): 3,252 to 5,712 s each on 4 vCPUs (AMD EPYC, Intel Xeon).", "r²SCAN relaxation in VASP, 128 runs (164 atoms): 1,380 to 11,804 s each on 16 vCPUs (AMD EPYC, Intel Xeon).", "HSE06 single point in VASP, 4 runs (164 atoms): 1,364 to 2,276 s each on 16 vCPUs (AMD EPYC)."]}